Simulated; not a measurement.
{"formula": "KMnBr3", "space_group": "Pnma", "property": "altermagnetism and spin splitting", "method": {"name": "r²SCAN+U+rVV10 (U = 1.7 eV on Mn)", "program": "dft", "known_error": "Its classing of a given order agreed with a second analysis for all 137 antiferromagnets in our tests, and r²SCAN overstated the largest splitting by 40% in the one metal that we set against photoemission (Yang et al., arXiv:2405.12575)."}, "notes": ["These values belong to the calculated collinear order, which may well not be the real one, and another order would have others.", "A mean splitting is over a k-mesh with points where symmetry allows no splitting, which in our tests made it typically 5% too low, and can hide most of a small one.", "The remaining notes are on the crystal's structure and ground state.", "In our tests on five chlorides and bromides, the gap in r²SCAN with a U was up to 1.5 eV too narrow.", "r²SCAN+U+rVV10 can choose the wrong magnetic order, or give one to a crystal that really has none."], "caution": "The crystal's structure or ground state is in some doubt; see the notes after the results.", "values": {"is_altermagnet": true, "largest_spin_moment_within_a_sphere_μB": 4.51, "wave_type": "d", "mean_splitting_in_the_top_1_eV_of_filled_states_eV": 0.005, "mean_splitting_in_the_bottom_1_eV_of_empty_states_eV": 0.001, "largest_splitting_in_those_filled_states_eV": 0.068, "is_clearly_below_other_sorts_of_order": false, "best_other_order_less_best_altermagnet_meV_per_magnetic_atom": null}, "structure": {"cell": {"a": 9.228, "b": 4.044, "c": 15.025}, "sites": [["K", "4c", 0.0662, 0.25, 0.1754], ["Mn", "4c", 0.3347, 0.25, 0.9445], ["Br", "4c", 0.2145, 0.25, 0.7892], ["Br", "4c", 0.3315, 0.25, 0.5078], ["Br", "4c", 0.4774, 0.25, 0.1033]], "relaxed_in": "r²SCAN+U+rVV10 (U = 1.7 eV on Mn)", "starting_structure": "a calculated one from the Materials Project"}, "ground_state": {"method": "r²SCAN+U+rVV10", "program": "dft", "energy_above_hull_meV_per_atom": 0, "magnetic_order": "antiferromagnetic"}, "notes_on_the_results": {"notes": ["In the calculated order, spins are parallel out to 6.99 Å, and opposed in all of the Mn–Mn pairs at 7.45 Å and in all at 7.94 Å. The real crystal's pattern can be another.", "It is an altermagnet, of d-wave type. No translation or inversion takes one spin's atoms to the other's, but a twofold screw rotation does. So the two spins' bands are split, with a sign that changes across two surfaces through Γ. Of the orders that were searched, the best that isn't an altermagnet came out no higher than it. That compares the best order of each sort on the structure and k-points of the search's rougher runs, and so leaves out what each gains by relaxing. The two oppose about the same shares of the near pairs of spins, so a list of orders by those shares may show them as one. An order that alternates from cell to cell is no altermagnet. For each of the 7 distinct ways to double the cell, the one that is most like this order was also run, with no atom moved from this order's own relaxed structure. The lowest of those, which alternates across the (100) planes, lies within 0.5 meV per Mn of it, which is too close to rank.", "The splittings leave out spin–orbit coupling, and are between each band and the same band of the other spin at its k-point. The largest splitting found in the top 1 eV of the filled states is 0.068 eV, between −1.02 and −0.96 eV from the valence top, at a point near k = (0.31, 0.02, 0.25). Bands are paired in order of energy, which understates a splitting where they cross. Here k is in the reciprocal axes of the conventional cell.", "The remaining notes are on the crystal's structure and ground state.", "Learned potentials relaxed some other structures of this formula and put them higher, and DFT didn't calculate them, so one may still be lower."]}, "run_times": {"this_property": ["r²SCAN+U+rVV10 single point, 8 runs (spin-polarised): from 19 s (20 atoms, 48 k-points) to 34 s (40 atoms, 24 k-points) on 16 vCPUs (AMD EPYC), summing to 3.8 min."]}}